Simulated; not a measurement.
{"formula": "HoMoB4", "space_group": "Pbam", "property": "infrared spectrum", "method": {"name": "r²SCAN, from the harmonic vibrations at Γ and the Born charges", "program": "our DFT code", "known_error": "In our tests of r²SCAN on 200 measured infrared and Raman lines of 41 crystals, half of the frequencies were within 1.6% and nine in ten within 7%, soft ones worst, but no intensity was compared with a measurement; none of those tests used our PAW files with 4f in the core."}, "notes": ["By symmetry, the optical modes are 12Ag + 12B1g + 6B2g + 6B3g, seen in Raman spectra alone; 5B1u + 11B2u + 11B3u, seen in infrared spectra alone; and 6Au, seen in neither.", "Only a few kinds of bond are examined in naming a mode's motion, so it may also stretch others.", "The lines are at their harmonic, transverse frequencies. Stability away from Γ wasn't calculated. Intensities are areas, averaged over directions and for a mole of the formula as it's written. A relative one has the largest as 100, and is null where symmetry forbids the line. Brackets give the direction of the field that is absorbed. Only the main shares of the kinetic energy are given.", "The remaining notes are on the crystal's structure and ground state.", "Ho is calculated as trivalent, with its 4f electrons held in the core, so their moment and levels are left out. Its PAW file is pslibrary's, regenerated with an added f projector that was set by agreement with VASP.", "In an intermetallic compound, boride, carbide or silicide of a transition metal, the gap in r²SCAN can be too wide as well as too narrow."], "caution": "Some of these results are doubtful; see the notes after them.", "structure": {"cell": {"a": 6.003, "b": 11.597, "c": 3.609}, "sites": [["Ho", "4g", 0.1274, 0.1494, 0], ["Mo", "4g", 0.129, 0.4168, 0], ["B", "4h", 0.0238, 0.6937, 0.5], ["B", "4h", 0.1142, 0.5476, 0.5], ["B", "4h", 0.1333, 0.9682, 0.5], ["B", "4h", 0.2132, 0.8139, 0.5]], "relaxed_in": "r²SCAN", "starting_structure": "a calculated one from the Materials Project"}, "values": {"infrared_active_lines": 27, "strongest_line_cm-1": 184, "its_intensity_km_per_mol": 194, "total_intensity_km_per_mol": 1242, "highest_polar_longitudinal_frequency_cm-1": 845, "lines": [{"frequency_cm-1": 107, "symmetry": "B2u (∥ b)", "relative_intensity": 1, "raman_active": false, "kinetic_energy": "Ho 76%, Mo 19%"}, {"frequency_cm-1": 111, "symmetry": "Au", "relative_intensity": null, "raman_active": false, "kinetic_energy": "Ho 77%, Mo 19%"}, {"frequency_cm-1": 117, "symmetry": "B2g", "relative_intensity": null, "raman_active": true, "kinetic_energy": "Ho 96%"}, {"frequency_cm-1": 117, "symmetry": "Ag", "relative_intensity": null, "raman_active": true, "kinetic_energy": "Ho 96%"}, {"frequency_cm-1": 133, "symmetry": "B3g", "relative_intensity": null, "raman_active": true, "kinetic_energy": "Ho 100%"}, {"frequency_cm-1": 134, "symmetry": "B1g", "relative_intensity": null, "raman_active": true, "kinetic_energy": "Ho 99%"}, {"frequency_cm-1": 134, "symmetry": "B3u (∥ a)", "relative_intensity": 8, "raman_active": false, "kinetic_energy": "Ho 96%"}, {"frequency_cm-1": 144, "symmetry": "Ag", "relative_intensity": null, "raman_active": true, "kinetic_energy": "Ho 99%"}, {"frequency_cm-1": 152, "symmetry": "B1g", "relative_intensity": null, "raman_active": true, "kinetic_energy": "Ho 99%"}, {"frequency_cm-1": 172, "symmetry": "Au", "relative_intensity": null, "raman_active": false, "kinetic_energy": "Mo 70%, Ho 23%"}, {"frequency_cm-1": 175, "symmetry": "B1u (∥ c)", "relative_intensity": 75, "raman_active": false, "kinetic_energy": "Mo 50%, Ho 44%"}, {"frequency_cm-1": 182, "symmetry": "B2u (∥ b)", "relative_intensity": 85, "raman_active": false, "kinetic_energy": "Mo 54%, Ho 38%"}, {"frequency_cm-1": 184, "symmetry": "B3u (∥ a)", "relative_intensity": 100, "raman_active": false, "kinetic_energy": "Mo 55%, Ho 37%"}, {"frequency_cm-1": 213, "symmetry": "B3u (∥ a)", "relative_intensity": 63, "raman_active": false, "kinetic_energy": "Mo 83%"}, {"frequency_cm-1": 213, "symmetry": "B2u (∥ b)", "relative_intensity": 27, "raman_active": false, "kinetic_energy": "Mo 64%, Ho 29%"}, {"frequency_cm-1": 244, "symmetry": "Ag", "relative_intensity": null, "raman_active": true, "kinetic_energy": "Mo 87%"}, {"frequency_cm-1": 246, "symmetry": "B2g", "relative_intensity": null, "raman_active": true, "kinetic_energy": "Mo 88%"}, {"frequency_cm-1": 252, "symmetry": "B1g", "relative_intensity": null, "raman_active": true, "kinetic_energy": "Mo 97%"}, {"frequency_cm-1": 255, "symmetry": "B3g", "relative_intensity": null, "raman_active": true, "kinetic_energy": "Mo 95%"}, {"frequency_cm-1": 329, "symmetry": "B1g", "relative_intensity": null, "raman_active": true, "kinetic_energy": "Mo 96%"}, {"frequency_cm-1": 332, "symmetry": "Ag", "relative_intensity": null, "raman_active": true, "kinetic_energy": "Mo 96%"}, {"frequency_cm-1": 376, "symmetry": "B3u (∥ a)", "relative_intensity": 2, "raman_active": false, "kinetic_energy": "B 83%, Mo 16%"}, {"frequency_cm-1": 383, "symmetry": "Ag", "relative_intensity": null, "raman_active": true, "kinetic_energy": "B 88%"}, {"frequency_cm-1": 388, "symmetry": "B2u (∥ b)", "relative_intensity": 11, "raman_active": false, "kinetic_energy": "B 80%, Mo 19%"}, {"frequency_cm-1": 424, "symmetry": "B1u (∥ c)", "relative_intensity": 0, "raman_active": false, "kinetic_energy": "B 86%"}, {"frequency_cm-1": 425, "symmetry": "Au", "relative_intensity": null, "raman_active": false, "kinetic_energy": "B 96%"}, {"frequency_cm-1": 435, "symmetry": "B3u (∥ a)", "relative_intensity": 3, "raman_active": false, "kinetic_energy": "B 96%"}, {"frequency_cm-1": 450, "symmetry": "B2u (∥ b)", "relative_intensity": 58, "raman_active": false, "kinetic_energy": "B 90%"}, {"frequency_cm-1": 459, "symmetry": "B3g", "relative_intensity": null, "raman_active": true, "kinetic_energy": "B 100%"}, {"frequency_cm-1": 460, "symmetry": "B2g", "relative_intensity": null, "raman_active": true, "kinetic_energy": "B 91%"}, {"frequency_cm-1": 475, "symmetry": "B1u (∥ c)", "relative_intensity": 5, "raman_active": false, "kinetic_energy": "B 99%"}, {"frequency_cm-1": 477, "symmetry": "Au", "relative_intensity": null, "raman_active": false, "kinetic_energy": "B 98%"}, {"frequency_cm-1": 488, "symmetry": "B3u (∥ a)", "relative_intensity": 5, "raman_active": false, "kinetic_energy": "B 95%"}, {"frequency_cm-1": 522, "symmetry": "B1g", "relative_intensity": null, "raman_active": true, "kinetic_energy": "B 98%"}, {"frequency_cm-1": 532, "symmetry": "B2g", "relative_intensity": null, "raman_active": true, "kinetic_energy": "B 99%"}, {"frequency_cm-1": 535, "symmetry": "B3g", "relative_intensity": null, "raman_active": true, "kinetic_energy": "B 99%"}, {"frequency_cm-1": 539, "symmetry": "Ag", "relative_intensity": null, "raman_active": true, "kinetic_energy": "B 99%"}, {"frequency_cm-1": 542, "symmetry": "B2u (∥ b)", "relative_intensity": 15, "raman_active": false, "kinetic_energy": "B 99%"}, {"frequency_cm-1": 554, "symmetry": "B1g", "relative_intensity": null, "raman_active": true, "kinetic_energy": "B 99%"}, {"frequency_cm-1": 561, "symmetry": "B1u (∥ c)", "relative_intensity": 98, "raman_active": false, "kinetic_energy": "B 99%"}, {"frequency_cm-1": 564, "symmetry": "B3u (∥ a)", "relative_intensity": 4, "raman_active": false, "kinetic_energy": "B 100%"}, {"frequency_cm-1": 570, "symmetry": "B2g", "relative_intensity": null, "raman_active": true, "kinetic_energy": "B 99%"}, {"frequency_cm-1": 578, "symmetry": "Au", "relative_intensity": null, "raman_active": false, "kinetic_energy": "B 97%"}, {"frequency_cm-1": 581, "symmetry": "B3g", "relative_intensity": null, "raman_active": true, "kinetic_energy": "B 96%"}, {"frequency_cm-1": 600, "symmetry": "B2u (∥ b)", "relative_intensity": 1, "raman_active": false, "kinetic_energy": "B 100%", "motion": "stretches B–B"}, {"frequency_cm-1": 603, "symmetry": "Ag", "relative_intensity": null, "raman_active": true, "kinetic_energy": "B 100%", "motion": "stretches B–B"}, {"frequency_cm-1": 619, "symmetry": "B2u (∥ b)", "relative_intensity": 8, "raman_active": false, "kinetic_energy": "B 100%", "motion": "stretches B–B"}, {"frequency_cm-1": 619, "symmetry": "B1g", "relative_intensity": null, "raman_active": true, "kinetic_energy": "B 100%", "motion": "stretches B–B"}, {"frequency_cm-1": 622, "symmetry": "Au", "relative_intensity": null, "raman_active": false, "kinetic_energy": "B 96%"}, {"frequency_cm-1": 624, "symmetry": "B1u (∥ c)", "relative_intensity": 3, "raman_active": false, "kinetic_energy": "B 96%"}, {"frequency_cm-1": 628, "symmetry": "B2g", "relative_intensity": null, "raman_active": true, "kinetic_energy": "B 100%"}, {"frequency_cm-1": 629, "symmetry": "B3g", "relative_intensity": null, "raman_active": true, "kinetic_energy": "B 100%"}, {"frequency_cm-1": 634, "symmetry": "B3u (∥ a)", "relative_intensity": 12, "raman_active": false, "kinetic_energy": "B 100%", "motion": "stretches B–B"}, {"frequency_cm-1": 645, "symmetry": "B1g", "relative_intensity": null, "raman_active": true, "kinetic_energy": "B 99%", "motion": "stretches B–B"}, {"frequency_cm-1": 692, "symmetry": "B3u (∥ a)", "relative_intensity": 8, "raman_active": false, "kinetic_energy": "B 99%", "motion": "stretches B–B"}, {"frequency_cm-1": 703, "symmetry": "Ag", "relative_intensity": null, "raman_active": true, "kinetic_energy": "B 100%", "motion": "stretches B–B"}, {"frequency_cm-1": 707, "symmetry": "B2u (∥ b)", "relative_intensity": 4, "raman_active": false, "kinetic_energy": "B 100%", "motion": "stretches B–B"}, {"frequency_cm-1": 774, "symmetry": "B3u (∥ a)", "relative_intensity": 37, "raman_active": false, "kinetic_energy": "B 100%", "motion": "stretches B–B"}, {"frequency_cm-1": 776, "symmetry": "Ag", "relative_intensity": null, "raman_active": true, "kinetic_energy": "B 100%", "motion": "stretches B–B"}, {"frequency_cm-1": 790, "symmetry": "B1g", "relative_intensity": null, "raman_active": true, "kinetic_energy": "B 100%", "motion": "stretches B–B"}, {"frequency_cm-1": 790, "symmetry": "B2u (∥ b)", "relative_intensity": 7, "raman_active": false, "kinetic_energy": "B 100%", "motion": "stretches B–B"}, {"frequency_cm-1": 807, "symmetry": "B1g", "relative_intensity": null, "raman_active": true, "kinetic_energy": "B 100%", "motion": "stretches B–B"}, {"frequency_cm-1": 808, "symmetry": "Ag", "relative_intensity": null, "raman_active": true, "kinetic_energy": "B 100%", "motion": "stretches B–B"}, {"frequency_cm-1": 833, "symmetry": "Ag", "relative_intensity": null, "raman_active": true, "kinetic_energy": "B 100%", "motion": "stretches B–B"}, {"frequency_cm-1": 844, "symmetry": "B3u (∥ a)", "relative_intensity": 2, "raman_active": false, "kinetic_energy": "B 100%", "motion": "stretches B–B"}, {"frequency_cm-1": 845, "symmetry": "B2u (∥ b)", "relative_intensity": 1, "raman_active": false, "kinetic_energy": "B 100%", "motion": "stretches B–B"}, {"frequency_cm-1": 852, "symmetry": "B1g", "relative_intensity": null, "raman_active": true, "kinetic_energy": "B 100%", "motion": "stretches B–B"}, {"frequency_cm-1": 881, "symmetry": "Ag", "relative_intensity": null, "raman_active": true, "kinetic_energy": "B 100%", "motion": "stretches B–B"}, {"frequency_cm-1": 886, "symmetry": "B1g", "relative_intensity": null, "raman_active": true, "kinetic_energy": "B 100%", "motion": "stretches B–B"}]}, "ground_state": {"method": "r²SCAN", "program": "our DFT code", "energy_above_hull_meV_per_atom": 0, "magnetic_order_without_4f_moments": "none"}, "notes_on_the_results": {"notes": ["The second strongest line, at 561 cm⁻¹, is 98% as strong as the strongest, so a small error could make them change places.", "The Born charges, as means over directions and each element's atoms, are 4.00 for Ho, −3.43 for Mo and −0.14 for B. A line's dipole needn't follow from the mean Born charges, since their principal values run from 3.35 to 4.88 for Ho, from −5.44 to −2.29 for Mo and from −1.53 to 0.77 for B."]}, "run_times": {"this_property": ["Our DFT code, r²SCAN DFPT Γ-point phonons, permittivity and Born charges with their ground state (24 atoms, 162 k-points, 320-point k-mesh for the field's response in a reduced basis): 4.2 min on one H100 GPU.", "Our DFT code, r²SCAN DFPT permittivity and Born charges with their ground state (24 atoms, 616 k-points, 9,504-point k-mesh for the field's response in a reduced basis): 21 min on 32 vCPUs (Intel Xeon).", "Together these used 11 vCPU-hours and 4.2 min of an H100."]}}